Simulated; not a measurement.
{"formula": "MgRhIr2", "space_group": "Imma", "property": "optical response and colour of a metal", "method": {"name": "r²SCAN", "program": "dft", "known_error": "In our tests on 21 metals, its reflectance near 633 nm missed the measured one by 4 percentage points in the median, but by 19 to 28 in copper, TiN and AuAl₂, and in an earlier test by 38 in VN."}, "notes": ["The spectrum is that of independent particles, without local fields or spin–orbit coupling. The free electrons' damping isn't calculated, but taken as 0.1 eV. The transitions between bands are smeared by 0.1 eV, and their lifetimes, which would smooth peaks and dips, are left out.", "A reflectance is a flat surface's at normal incidence, and the colour is that of its mirror reflection in daylight. They and ε are means over polarisations. The film is free-standing and has that mean ε, and the sunlight is AM1.5G. The sphere is far smaller than the wavelength, and a value for a range is a mean over photon energy.", "The lowest plasmon is taken as the first energy at which ε₁ rises through zero with an ε₂ under 2, or under 5 if that zero is sharp."], "structure": {"cell": {"a": 5.482, "b": 7.641, "c": 5.465}, "sites": [["Mg", "4c", 0.25, 0.25, 0.25], ["Rh", "4a", 0, 0, 0], ["Ir", "4b", 0, 0, 0.5], ["Ir", "4d", 0.25, 0.25, 0.75]], "relaxed_in": "r²SCAN", "starting_structure": "a calculated one from the Alexandria database"}, "values": {"unscreened_plasma_energy_of_free_electrons_eV": 6.56, "least_unscreened_plasma_energy_over_polarisations_eV": 5.77, "polarisation_of_plasmon_and_onset": "along a", "lowest_plasmon_eV": null, "interband_onset_eV": null, "reflectance_percent": {"450 nm": 68, "550 nm": 73, "633 nm": 75, "650 nm": 75}, "permittivity_at_633_nm": {"ε1": -22, "ε2": 26}, "interband_ε2": {"0.5 eV": 98, "0.75 eV": 86, "1 eV": 60, "1.25 eV": 46, "1.5 eV": 38, "2 eV": 24, "3 eV": 11, "5 eV": 6.3}, "plasmonic_quality_−ε1/ε2_at_633_nm": 0.85, "colour_CIELAB": {"L*": 89, "a*": -1, "b*": 5, "C*": 5}, "sunlight_absorbed_by_an_opaque_piece_percent": 24, "daylight_through_a_10_nm_film_percent": 17, "width_of_hyperbolic_range_eV": 0.0, "absorption_of_a_small_sphere_in_water_um2_per_um3": {"400 to 700 nm": 13, "700 to 1350 nm": 2.5}, "mean_interband_ε2_from_800_to_2500_nm": 64}, "ground_state": {"method": "r²SCAN", "program": "dft", "energy_above_hull_meV_per_atom": 50, "magnetic_order": "none"}, "notes_on_the_results": {"notes": ["The free electrons' plasma energy is 6.56 eV (7.8 along a, 5.9 along b and 5.8 along c). The plasmon is given for light polarised along a, where the crystal conducts best. That polarisation's ε₁ first rises through zero at 7.00 eV, but with an ε₂ of 4.3 that is too damped to count as a plasmon. With such a loss a zero counts only if its width is under a fifth of its energy, and this one's width is more than that energy. That polarisation has no plasmon up to 24 eV.", "For light polarised along a, the ε₂ of the transitions between bands is already over 1 at 0.3 eV, the lowest energy that is looked at, so no onset is given.", "At 633 nm, by axis, ε is −28 + 22i along a, −15 + 27i along b and −22 + 28i along c. Depending on the polarisation, it reflects 81% along a, 70% along b and 75% along c, a contrast of 11 points.", "The absorption of a small sphere of it in water has no strong, clear peak between 0.5 and 5 eV, but rises to 84 μm² per μm³ by 5 eV. The sphere's plasmon needs ε₁ near −3.5 and a small ε₂.", "From 7.77 eV to 8 eV, the highest that is looked at, ε₁ is negative for one polarisation and positive for another, and that is the widest of several such stretches. But to count as hyperbolic it has to be larger in size than ε₂ in both, and no such range is 0.05 eV wide. Within that stretch it comes nearest at 7.92 eV, where ε is 0.38 + 4.1i along a, −0.59 + 4.6i along b and −0.48 + 4.2i along c.", "The remaining notes are on the crystal's structure and ground state.", "The crystal lies 50 meV per atom above another structure of this formula, one from OQMD in space group Imm2."]}, "run_times": {"this_property": ["r²SCAN single point with independent-particle optics (8 atoms, 8×8×8 k-mesh, 130 bands, k·p interpolation between the k-points): 5.1 min on 4 vCPUs (Intel Xeon)."]}}